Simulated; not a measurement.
{"title": "Selective deposition: binding and first reactions of Al(iBu)₃ [triisobutylaluminium] on bare Mo(110)", "notation": "A star marks what is bound to the surface. iBu is isobutyl.", "series": [{"series": "Selective deposition: Al(iBu)₃ [triisobutylaluminium] on each surface", "what_changes": "the surface"}, {"series": "Selective deposition: each precursor on bare Mo(110)", "what_changes": "the precursor"}], "method": {"slab": "The slab was cut from the bulk crystal, with 4 atomic layers. The lowest 2 are held at the bulk's places. Its pattern was then repeated in a wider cell. For this record DFT relaxed all but the 44 held atoms of the slab's 88 (Mo₈₈), in a periodic cell of 12.96 by 13.34 Å at 117° (1.54 nm²) that is 30 Å high.", "dft": "Plane-wave PAW DFT, with a cutoff of 510 eV (around which the plane waves fade out), a 3×3 mesh of k-points shifted from Γ by 0.5 and 0.5 of a step, Gaussian smearing of 0.2 eV and a dipole correction. Each gas is one molecule in a box, at the same cutoff. Structures were converged on r²SCAN+rVV10's own forces, to 0.03 eV/Å unless a doubt says otherwise, by our optimiser, in which a learned potential only chooses the next point. Each energy is then a single point with a search for lower electronic states, magnetic ones included. The values in optB88-vdW, rev-vdW-DF2 and RPBE are such single points on r²SCAN+rVV10's structures, and not those methods' own minima or saddles. RPBE has no dispersion term, so can put a state that dispersion binds, as it does a large adsorbed molecule, far too high.", "search_for_poses": "Poses of the whole molecule were proposed by the learned potential PET-MAD-S 1.6.0 and another learned potential, from 240 starts and by brief heating. DFT relaxed 6 of the lowest. The bound state is the lowest that stayed whole, of those and of the reactions' own starts, and a lower one may exist.", "search_for_reactions": "The sorts of reaction were chosen by rule, from the molecule's groups and the face's sites. Each was searched with the potential PET-MAD (PET-MAD-S 1.6, learned from r²SCAN without spin), with D3(BJ) added, from many docked starts at a few sites of each kind and from the lowest poses, by climbing from half-made bonds and by driving them. DFT followed the likeliest paths of the likeliest sorts, going by their tops and by how firmly their products are held. A product is its own path's, and a lower one may lie at another site. A saddle has a negative curvature in DFT, and was followed down on both sides. No barrier was searched for between the gas, the bound state and a path's own start. A lower path, or another reaction altogether, may exist.", "warnings": "The optimiser's points go through the program's interface for dynamics, which can warn of a trajectory's energy whenever the search jumps to an unrelated structure. A real change of electronic state at a given structure shows against its single point, and is then listed as a doubt.", "states": "All of these are r²SCAN+rVV10's, unless a key names another method. An atom's number is its place in the cell, and a bonded neighbour is any atom within about 1.3 times the sum of the covalent radii, which at a saddle can be a mere contact. Energies count from the surface before the step, with any arriving gas far away. An imaginary wavenumber is from DFT's curvature along a direction that the optimiser's model gave, so its size is a lower limit. Bader's charges are left out where their basins were doubtful, and on a slab with covalent bonds between like atoms, where their signs can mislead. Löwdin's are on another scale, and are too positive by the electrons that their orbitals miss, as their mean shows. Where a molecule has no bound empty level, its LUMO is a state of its box. A d band's centre is taken from 10 eV below the Fermi level to 5 eV above. The dipole is the whole cell's, and is positive where its positive end is on top. Positions are those of the molecule and the atoms that hold it, with the vacuum along +z."}, "known_errors": ["This method's transition states missed our check against measurements: r²SCAN+rVV10 put 18 of 19, mostly of small molecules on silicon and metals, lower against the gas than experiments do, and was off by 0.38 eV on average (76% of their mean size, or 3.7 decades in a rate at 250 °C), and rev-vdW-DF2 by 0.30 eV (59%). A second check judged r²SCAN+rVV10's mean errors by pass marks that we fixed beforehand. Its measurements are mostly of small molecules, and its desorptions mostly of weakly bound ones, near 200 K. The 55 free-energy barriers to desorption from metals were 22% off, mostly too high, which passes, but is no better than guessing one value for all (rev-vdW-DF2 was 30% off, mostly too low, and misses). Without Au and Ag r²SCAN+rVV10's error is 32%, which would miss. The 31 on bare oxides and graphite were 18% off, which passes (rev-vdW-DF2 was 29% off, and misses). The 20 prefactors of desorption were 1.5 decades off, mostly too high, which only just passes, but is no better than guessing one value for all. The 16 free-energy barriers to a first reaction on metals were 26% off, mostly too low, which misses (rev-vdW-DF2 was 26% off, mostly too low, and misses). The 14 free-energy barriers to a layer's decomposition on metals were 51% off, mostly too high, which misses, and is no better than guessing one value for all (rev-vdW-DF2 was 50% off, and misses). The worst was four times too high, in a perfect layer that left its fragments no free site, and 3 more layers gave no value. The 10 chances that a precursor reacts at a collision were 4.2 decades off, too high in 8, which misses, and is no better than guessing one value for all (rev-vdW-DF2 was 4.0 decades off, too high in 8, and misses). About half of those references are our estimates from the dose that saturates a face, whereas the calculation is for its best site. The 12 chances that H₂ or CH₄ reacts at a collision with a metal were 1.6 decades off, too high in 12, which passes (rev-vdW-DF2 was 1.0 decades off, too high in 10, and passes). The 43 full layers' densities were 27% off, which misses. On metals the outcome was right for 42 of 43 molecules that react on heating, and 18 of 27 that leave whole, which misses. Another 5 of its slowest cases hadn't ended. No rate was checked for a precursor of Mo, Ru or Hf, on a native oxide, or for any precursor on a layer.", "In r²SCAN+rVV10, 39 bound states moved by 0.02 eV on average (1% of the binding), and by 0.2 eV at most. The tops of 34 fastest reactions moved by 0.11 eV (11% of the barrier): four were lower by 0.1 to 0.5 eV, and three were higher, the worst by 0.8 and 1.2 eV. Once a slower reaction's top fell by 0.5 eV, which made it the fastest. Both searches share their potentials and their rules for sites, so they can miss the same path.", "Outside the rates, energies are electronic ones, extrapolated to no smearing, with no zero-point, thermal or entropy terms and no spin–orbit coupling. They hold for this slab and coverage, and the slab's size wasn't varied for this case.", "The face is one ideal slab, without steps, defects or impurities other than any that its description names, and it carries one such molecule in each cell.", "These are calculated steps on ideal slabs, and no forecast of whether or where a film grows, even where the methods agree. A rule that we built on such steps called 22 of 50 published cases of selective deposition rightly (44%), where always saying “no selectivity” gets 25."], "binding": {"value": {"quantity": "adsorption energy, which is negative where it binds. With its sign turned it's the barrier to desorption, if none lies in the way of adsorption", "eV": {"r²SCAN+rVV10": -3.04, "optB88-vdW": -2.58, "rev-vdW-DF2": -2.59, "RPBE": -0.06}, "agreement": "The slab's 3 methods with dispersion agree on the sign, and span 0.46 eV, or 15% of r²SCAN+rVV10's value. RPBE, without dispersion, has the same sign as r²SCAN+rVV10."}, "relaxed_poses_above_the_lowest_in_r²SCAN+rVV10_eV": "0.00, 0.00, 0.10 (it reacted), 0.11, 0.15, 0.16. These are the relaxations' own energies, before any search for a lower magnetic state.", "held_by": "3 bonds between its Al and the face's Mo and 3 bonds between its C and the face's Mo", "shortest_distances_Å": {"its Al to the face's Mo": 2.7, "its C to the face's Mo": 2.59}, "its_most_stretched_bond": "C–H, by 4%", "states": {"the surface alone": {"bonded_neighbours_Å": {"Mo67": "10 Mo at 2.65 to 3.14", "Mo70": "10 Mo at 2.65 to 3.14"}, "bader_charges_e": {"Mo67": -0.06, "Mo70": -0.06}, "loewdin_charges_e": {"Mo67": 0.08, "Mo70": 0.08, "mean of all atoms": 0.12}, "work_function_eV": 4.75, "d_band_centres_from_the_fermi_level_eV": {"Mo67": -0.33, "Mo70": -0.33}, "dipole_e_Å": 0.1}, "the free molecule": {"bonded_neighbours_Å": {"Al89": "C106 1.96, C93 1.97, C119 1.97"}, "bader_charges_e": {"Al89": 2.32}, "loewdin_charges_e": {"Al89": 1.1, "mean of all atoms": 0.03}, "homo_lumo_gap_eV": {"r²SCAN+rVV10": 5.08}}, "the bound molecule": {"bonded_neighbours_Å": {"Mo67": "H101 2.17, C93 2.63, 10 Mo at 2.69 to 3.23, Al89 2.73", "Mo70": "H114 2.07, C106 2.59, Al89 2.70, 10 Mo at 2.71 to 3.18", "Al89": "C119 2.01, C93 2.03, C106 2.03, Mo70 2.70, Mo67 2.73, Mo69 2.74"}, "loewdin_charges_e": {"Mo67": 0.21, "Mo70": 0.21, "Al89": 0.45, "mean of all atoms": 0.09}, "work_function_eV": 3.79, "dipole_e_Å": 0.89}}, "vibrations": {"method": "r²SCAN+rVV10, harmonic, with imaginary wavenumbers written as negative", "moving_atoms": "C12H27Al", "zero_point_energy_less_the_reactants_eV": -0.11, "wavenumbers_per_cm": [3090, 3087, 3086, 3082, 3079, 3075, 3073, 3072, 3067, 3028, 3027, 3013, 3006, 3005, 2997, 2996, 2994, 2962, 2940, 2931, 2890, 2886, 2885, 2866, 2516, 2453, 2400, 1492, 1490, 1489, 1488, 1484, 1483, 1468, 1466, 1459, 1452, 1437, 1423, 1399, 1399, 1397, 1394, 1388, 1375, 1374, 1361, 1347, 1344, 1338, 1329, 1315, 1313, 1311, 1233, 1221, 1214, 1195, 1185, 1177, 1167, 1165, 1162, 1090, 1088, 1078, 1019, 1013, 1010, 961, 955, 954, 944, 942, 933, 919, 909, 907, 827, 825, 817, 633, 625, 612, 580, 558, 552, 440, 429, 426, 408, 395, 389, 359, 357, 324, 309, 292, 277, 267, 254, 237, 235, 220, 213, 190, 172, 156, 132, 122, 118, 102, 99, 88, 77, 63, 52, 45, 44, 32]}, "positions_Å": "Mo67 6.14 6.45 12.66; Mo69 3.79 8.67 12.68; Mo70 3.40 5.91 12.68; Al89 4.57 7.11 14.80; C90 6.45 4.10 15.72; C91 6.58 5.49 16.33; C92 7.90 5.59 17.09; C93 6.47 6.61 15.27; H94 6.38 3.32 16.48; H95 5.55 4.01 15.09; H96 7.33 3.87 15.10; H97 5.76 5.62 17.06; H98 8.00 6.57 17.58; H99 8.74 5.48 16.40; H100 7.99 4.82 17.85; H101 7.27 6.35 14.51; H102 6.87 7.55 15.67; C103 2.41 6.50 17.51; C104 1.99 6.23 16.06; C105 0.80 5.27 16.04; C106 3.18 5.70 15.25; H107 3.27 7.17 17.56; H108 1.60 6.94 18.08; H109 2.69 5.56 17.99; H110 1.65 7.18 15.62; H111 -0.04 5.65 16.62; H112 0.42 5.11 15.01; H113 1.09 4.28 16.42; H114 2.73 5.04 14.44; H115 3.71 4.94 15.83; C116 4.73 11.27 16.11; C117 5.10 9.80 16.03; C118 5.35 9.25 17.44; C119 4.02 8.98 15.30; H120 5.49 11.86 16.63; H121 4.63 11.72 15.10; H122 3.77 11.41 16.62; H123 6.04 9.73 15.46; H124 5.60 8.19 17.43; H125 6.16 9.79 17.93; H126 4.45 9.37 18.05; H127 3.13 8.89 15.94; H128 3.60 9.68 14.51"}, "reactions": [{"sort": "scission of one of its C–H bonds", "equation": "Al(iBu)₃ → C₁₂H₂₆Al* + H*, by C–H scission", "reacting_bonds": {"where_the_path's_search_began": "at a C bonded to one Al, one C and two H, over one Mo atom", "bonds_to_break": ["C106–H114"], "pairs_that_the_search_drew_together": ["H114–Mo80", "C106–Mo80"]}, "outcome": "One saddle was found on the path. The product has a lower form, which a learned potential found and DFT relaxed, and the way to it wasn't calculated. The reaction energy is that form's.", "doubts": ["Some of these results are doubtful; see the notes after them."], "values": [{"quantity": "barrier, from the bound molecule to the highest saddle", "eV": {"r²SCAN+rVV10": 0.48, "optB88-vdW": 0.51, "rev-vdW-DF2": 0.46, "RPBE": 0.57}, "agreement": "The slab's 3 methods with dispersion span 0.05 eV, or 10% of r²SCAN+rVV10's value."}, {"quantity": "energy of the highest saddle, from the reactants apart", "eV": {"r²SCAN+rVV10": -2.56, "optB88-vdW": -2.06, "rev-vdW-DF2": -2.13, "RPBE": 0.51}, "agreement": "The slab's 3 methods with dispersion agree on the sign, and span 0.50 eV, or 20% of r²SCAN+rVV10's value. RPBE, without dispersion, has the opposite sign to r²SCAN+rVV10."}, {"quantity": "reaction energy with all the products on the surface, from the reactants apart", "eV": {"r²SCAN+rVV10": -3.38, "optB88-vdW": -2.85, "rev-vdW-DF2": -2.89, "RPBE": -0.25}, "agreement": "The slab's 3 methods with dispersion agree on the sign, and span 0.53 eV, or 16% of r²SCAN+rVV10's value. RPBE, without dispersion, has the same sign as r²SCAN+rVV10."}], "states": [{"state": "the path's start", "is": "a minimum", "energy_eV": -3.04, "lengths_Å": {"C106–H114": 1.14, "H114–Mo80": 2.08, "C106–Mo80": 2.59}, "bonded_neighbours_Å": {"Mo80": "H114 2.08, C106 2.59, Al89 2.70, 10 Mo at 2.71 to 3.18", "C106": "H115 1.10, H114 1.14, C104 1.54, Al89 2.03, Mo80 2.59", "H114": "C106 1.14, Mo80 2.08"}, "loewdin_charges_e": {"Mo80": 0.21, "C106": -0.57, "H114": 0.11, "mean of all atoms": 0.09}, "work_function_eV": 3.78, "dipole_e_Å": 0.9, "other_bonds_since_the_reactants": "Mo70–Al89, Mo70–C119, Mo70–H128, Mo75–Al89, Mo75–C93, Mo75–H101 and Mo80–Al89 formed"}, {"state": "the saddle", "is": "a saddle", "energy_eV": -2.56, "lengths_Å": {"C106–H114": 1.68, "H114–Mo80": 1.84, "C106–Mo80": 2.3}, "imaginary_wavenumber_per_cm": 828, "bonded_neighbours_Å": {"Mo80": "H114 1.84, C106 2.30, Al89 2.68, 10 Mo at 2.74 to 3.19", "C106": "H115 1.10, C104 1.53, Al89 2.02, Mo80 2.30", "H114": "Mo80 1.84, Mo85 2.14, Mo81 2.15"}, "loewdin_charges_e": {"Mo80": 0.24, "C106": -0.51, "H114": -0.06, "mean of all atoms": 0.09}, "work_function_eV": 3.77, "dipole_e_Å": 0.91, "other_bonds_since_the_reactants": "Mo70–Al89, Mo70–C119, Mo70–H128, Mo75–Al89, Mo75–C93, Mo75–H101, Mo80–Al89, Mo81–H114 and 1 more formed"}, {"state": "the path's end", "is": "a minimum", "energy_eV": -3.23, "lengths_Å": {"C106–H114": 2.79, "H114–Mo80": 3.11, "C106–Mo80": 2.11}, "bonded_neighbours_Å": {"Mo80": "C106 2.11, Al89 2.65, 10 Mo at 2.67 to 3.22", "C106": "H115 1.11, C104 1.53, Mo80 2.11, Al89 2.13", "H114": "Mo86 1.86, Mo81 2.00, Mo85 2.11"}, "loewdin_charges_e": {"Mo80": 0.28, "C106": -0.57, "H114": -0.23, "mean of all atoms": 0.09}, "work_function_eV": 3.77, "dipole_e_Å": 0.91, "other_bonds_since_the_reactants": "Mo70–Al89, Mo70–C119, Mo70–H128, Mo75–Al89, Mo75–C93, Mo75–H101, Mo80–Al89, Mo81–H114 and 2 more formed"}, {"state": "the settled product", "bonded_neighbours_Å": {"Mo80": "C106 2.12, Al89 2.64, 10 Mo at 2.68 to 3.21", "C106": "H115 1.11, C104 1.53, Mo80 2.12, Al89 2.14", "H114": "Mo81 1.92, Mo82 2.03, Mo86 2.05"}, "loewdin_charges_e": {"Mo80": 0.27, "C106": -0.58, "H114": -0.24, "mean of all atoms": 0.09}, "work_function_eV": 3.77, "dipole_e_Å": 0.91}], "positions_Å": {"the saddle": "Mo70 3.41 5.97 12.69; Mo75 5.77 3.75 12.66; Mo80 3.02 3.22 12.73; Mo81 2.66 0.50 12.58; Mo85 0.34 2.68 12.60; Al89 4.23 4.42 14.80; C90 6.06 1.38 15.70; C91 6.22 2.76 16.32; C92 7.55 2.84 17.06; C93 6.12 3.89 15.27; H94 5.99 0.59 16.45; H95 5.15 1.31 15.07; H96 6.93 1.14 15.07; H97 5.41 2.89 17.05; H98 7.66 3.80 17.56; H99 8.38 2.73 16.36; H100 7.64 2.05 17.81; H101 6.91 3.63 14.50; H102 6.52 4.82 15.68; C103 2.05 3.54 17.34; C104 1.61 3.45 15.87; C105 0.40 2.53 15.78; C106 2.79 3.01 15.02; H107 2.89 4.22 17.47; H108 1.23 3.89 17.97; H109 2.36 2.56 17.70; H110 1.28 4.45 15.54; H111 -0.36 2.78 16.52; H112 -0.13 2.63 14.80; H113 0.68 1.48 15.90; H114 2.01 2.13 13.82; H115 3.21 2.09 15.43; C116 4.30 8.56 16.17; C117 4.69 7.09 16.07; C118 4.92 6.51 17.46; C119 3.62 6.27 15.32; H120 3.34 8.67 16.68; H121 5.05 9.14 16.71; H122 4.20 9.01 15.18; H123 5.64 7.04 15.51; H124 5.21 5.46 17.43; H125 5.71 7.05 17.99; H126 4.01 6.59 18.06; H127 2.73 6.16 15.94; H128 3.21 6.97 14.52", "the settled product": "Mo70 3.40 5.96 12.68; Mo75 5.76 3.74 12.65; Mo80 2.99 3.20 12.68; Mo81 2.66 0.54 12.64; Mo82 2.27 -2.16 12.62; Mo86 -0.02 -0.05 12.59; Al89 4.15 4.33 14.76; C90 6.01 1.29 15.66; C91 6.11 2.65 16.33; C92 7.42 2.74 17.11; C93 6.01 3.80 15.30; H94 5.92 0.47 16.38; H95 5.12 1.22 15.00; H96 6.91 1.08 15.06; H97 5.28 2.74 17.04; H98 7.49 3.69 17.64; H99 8.27 2.67 16.43; H100 7.50 1.93 17.84; H101 6.82 3.58 14.54; H102 6.39 4.73 15.74; C103 2.14 3.23 17.17; C104 1.58 3.18 15.75; C105 0.40 2.21 15.73; C106 2.66 2.79 14.73; H107 2.96 3.94 17.26; H108 1.37 3.53 17.89; H109 2.52 2.25 17.47; H110 1.19 4.17 15.48; H111 -0.18 2.24 14.79; H112 0.73 1.17 15.86; H113 -0.33 2.45 16.52; H114 1.58 -0.61 13.74; H115 3.19 1.91 15.14; C116 4.15 8.42 16.23; C117 4.55 6.96 16.13; C118 4.76 6.37 17.53; C119 3.51 6.14 15.35; H120 3.18 8.53 16.73; H121 4.89 9.01 16.78; H122 4.06 8.88 15.24; H123 5.51 6.91 15.59; H124 5.06 5.32 17.50; H125 5.53 6.92 18.08; H126 3.83 6.43 18.11; H127 2.60 6.00 15.95; H128 3.10 6.84 14.56"}, "notes_on_the_results": {"doubts": ["Another proposed path, which might be lower, came to nothing in DFT. It reacted in another way first."]}}, {"sort": "scission of its Al–iBu bond", "equation": "Al(iBu)₃ → Al(iBu)₂* + iBu*", "reacting_bonds": {"where_the_path's_search_began": "over one Mo atom", "bonds_to_break": ["Al89–C93"], "pairs_that_the_search_drew_together": ["Al89–Mo69", "C93–Mo69"]}, "outcome": "One saddle was found on the path.", "values": [{"quantity": "barrier, from the bound molecule to the highest saddle", "eV": {"r²SCAN+rVV10": 0.12, "optB88-vdW": 0.04, "rev-vdW-DF2": 0.05, "RPBE": 0.05}, "agreement": "The slab's 3 methods with dispersion span 0.08 eV, or 67% of r²SCAN+rVV10's value."}, {"quantity": "energy of the highest saddle, from the reactants apart", "eV": {"r²SCAN+rVV10": -2.92, "optB88-vdW": -2.54, "rev-vdW-DF2": -2.54, "RPBE": -0.01}, "agreement": "The slab's 3 methods with dispersion agree on the sign, and span 0.38 eV, or 13% of r²SCAN+rVV10's value."}, {"quantity": "reaction energy with all the products on the surface, from the reactants apart", "eV": {"r²SCAN+rVV10": -3.68, "optB88-vdW": -3.15, "rev-vdW-DF2": -3.26, "RPBE": -0.76}, "agreement": "The slab's 3 methods with dispersion agree on the sign, and span 0.53 eV, or 14% of r²SCAN+rVV10's value. RPBE, without dispersion, has the same sign as r²SCAN+rVV10."}], "states": [{"state": "the saddle", "is": "a saddle", "energy_eV": -2.92, "lengths_Å": {"Al89–C93": 2.38, "Al89–Mo69": 2.69, "C93–Mo69": 2.35}, "imaginary_wavenumber_per_cm": 58, "bonded_neighbours_Å": {"Mo69": "C93 2.35, Al89 2.69, 10 Mo at 2.71 to 3.21", "Al89": "C106 2.00, C119 2.06, C93 2.38, Mo69 2.69, Mo70 2.73, Mo73 2.79", "C93": "H102 1.12, H101 1.12, C91 1.54, Mo69 2.35, Al89 2.38"}, "bader_charges_e": {"Mo69": 0.08, "Al89": 1.86, "C93": -0.49, "sum over the atoms from the gas": -0.35}, "loewdin_charges_e": {"Mo69": 0.24, "Al89": 0.38, "C93": -0.54, "mean of all atoms": 0.09}, "work_function_eV": 3.88, "dipole_e_Å": 0.82, "other_bonds_since_the_reactants": "Mo68–H97, Mo70–Al89, Mo70–C119, Mo70–H127 and Mo73–Al89 formed"}, {"state": "the path's end", "is": "a minimum", "energy_eV": -3.68, "lengths_Å": {"Al89–C93": 3.89, "Al89–Mo69": 3.03, "C93–Mo69": 2.35}, "bonded_neighbours_Å": {"Mo69": "H101 2.06, C93 2.35, 10 Mo at 2.67 to 3.20, Al89 3.03", "Al89": "C106 1.99, C119 2.08, Mo70 2.63, Mo73 2.68, Mo69 3.03, Mo74 3.04", "C93": "H102 1.14, H101 1.14, C91 1.53, Mo68 2.29, Mo69 2.35, Mo87 2.40"}, "bader_charges_e": {"Mo69": 0.14, "Al89": 1.6, "C93": -0.52, "sum over the atoms from the gas": -0.54}, "loewdin_charges_e": {"Mo69": 0.23, "Al89": 0.21, "C93": -0.54, "mean of all atoms": 0.09}, "work_function_eV": 3.87, "dipole_e_Å": 0.83, "other_bonds_since_the_reactants": "Mo68–C91, Mo68–C93, Mo68–H97, Mo69–H101, Mo70–Al89, Mo70–C119, Mo73–Al89, Mo74–Al89 and 2 more formed"}]}], "rates": {"about": "Rates are by transition-state theory, from each named method's energies on r²SCAN+rVV10's structures, with a value for each temperature. The spread is the range of the methods' logarithms. rev-vdW-DF2 and optB88-vdW are close kin, so their agreement shows little. Gases are ideal, with their translation, rigid rotation, symmetry number and spin. Calculated vibrations are r²SCAN+rVV10's harmonic ones, of the whole molecule and of the surface's light atoms that it engages. A small imaginary one counts as real, and any under 50 cm⁻¹ is raised to that. Estimated vibrations come from a rule of ours, which turns a gas's rigid motions into soft vibrations and is fitted to calculated ones, so their prefactors are only typical ones. On 919 calculated states, most of them outside that fit, it misses the free energy's thermal part by 12% on average (about 13-fold in a rate at 280 °C), and by far more with bulky ligands, so it's shifted to match a like calculated state where there is one. Every site is taken to cover 0.2 nm², to match the calculated one, to ignore its neighbours and to trap each molecule that strikes it while it's empty. Desorption follows from that by detailed balance. “At once” marks a constant over kT/h, about 10¹³ s⁻¹, where this theory fails and no spread is given. A reaction's rate is how fast an unreacted site is converted for good, if that were its only reaction. A product can fall back until its by-product leaves, or until a further step uses it up, which is assumed to take a second. Only the time that a site spends unreacted is counted, so a rate can exceed that step's. An H atom that splits off an arriving molecule on a metal is assumed not to return. The rate includes the wait for a molecule, so it can't exceed the collisions, and methods that all reach that limit may still differ on the barrier. Tunnelling, other conformers and a weakly bound molecule's free gliding are left out, so the spread isn't the whole error. These are single steps on an ideal face, and not rates of growth.", "celsius": [150, 250, 350, 450], "gas_pressure_Pa": 10, "log10_collisions_with_a_site_per_second": [4.3, 4.2, 4.2, 4.1], "the_whole_molecule": {"vibrations": "calculated", "entropy_of_adsorption_J_per_mol_K_at_250_C_and_1_bar": -244, "desorption": {"log10_prefactor_per_second_at_250_C": 20.8, "arrhenius_activation_energy_eV_at_250_C": {"r²SCAN+rVV10": 3.09, "rev-vdW-DF2": 2.64, "optB88-vdW": 2.63}, "log10_rate_constant_per_second": {"r²SCAN+rVV10": [-16.1, -9.0, -4.3, -0.8], "rev-vdW-DF2": [-10.7, -4.7, -0.6, 2.3], "optB88-vdW": [-10.6, -4.6, -0.5, 2.4], "spread": [5.5, 4.4, 3.8, 3.2]}}, "log10_share_of_sites_taken_if_it_did_not_react": {"r²SCAN+rVV10": [0.0, 0.0, 0.0, 0.0], "rev-vdW-DF2": [0.0, 0.0, 0.0, 0.0], "optB88-vdW": [0.0, 0.0, 0.0, 0.0], "spread": [0.0, 0.0, 0.0, 0.0]}}, "reactions": [{"equation": "Al(iBu)₃ → C₁₂H₂₆Al* + H*, by C–H scission", "note": "By r²SCAN+rVV10 at 450 °C its H could return within a second, so its rate holds only if that H is carried off.", "vibrations": "calculated and estimated", "over_its_transition_state_from_the_bound_molecule": {"log10_prefactor_per_second_at_250_C": 13.2, "arrhenius_activation_energy_eV_at_250_C": {"r²SCAN+rVV10": 0.43, "rev-vdW-DF2": 0.41, "optB88-vdW": 0.46}, "log10_rate_constant_per_second": {"r²SCAN+rVV10": [8.1, 9.1, 9.7, 10.2], "rev-vdW-DF2": [8.4, 9.3, 9.9, 10.4], "optB88-vdW": [7.7, 8.8, 9.5, 10.0], "spread": [0.7, 0.5, 0.4, 0.4]}}, "log10_reverse_rate_constant_per_second": {"r²SCAN+rVV10": [2.4, 4.4, 5.7, 6.6], "rev-vdW-DF2": [3.1, 4.9, 6.1, 7.0], "optB88-vdW": [2.9, 4.7, 6.0, 6.9], "spread": [0.7, 0.5, 0.4, 0.4]}, "log10_chance_that_a_colliding_molecule_reacts_before_it_leaves": {"r²SCAN+rVV10": [0.0, 0.0, 0.0, 0.0], "rev-vdW-DF2": [0.0, 0.0, 0.0, 0.0], "optB88-vdW": [0.0, 0.0, 0.0, 0.0], "spread": [0.0, 0.0, 0.0, 0.0]}, "log10_rate_per_site_per_second_if_it_were_the_only_reaction": {"r²SCAN+rVV10": [4.3, 4.2, 4.2, 4.1], "rev-vdW-DF2": [4.3, 4.2, 4.2, 4.1], "optB88-vdW": [4.3, 4.2, 4.2, 4.1], "spread": [0.0, 0.0, 0.0, 0.0]}}, {"equation": "Al(iBu)₃ → Al(iBu)₂* + iBu*", "vibrations": "calculated", "over_its_transition_state_from_the_bound_molecule": {"log10_prefactor_per_second_at_250_C": 13.2, "arrhenius_activation_energy_eV_at_250_C": {"r²SCAN+rVV10": 0.12, "rev-vdW-DF2": 0.05, "optB88-vdW": 0.04}, "log10_rate_constant_per_second": {"r²SCAN+rVV10": [11.8, 12.1, 12.2, 12.4], "rev-vdW-DF2": [12.6, 12.7, 12.8, 12.8], "optB88-vdW": [12.7, 12.8, 12.8, 12.9], "spread": [0.9, 0.7, 0.6, 0.5]}}, "log10_reverse_rate_constant_per_second": {"r²SCAN+rVV10": [3.0, 4.8, 6.0, 6.9], "rev-vdW-DF2": [3.4, 5.2, 6.3, 7.2], "optB88-vdW": [4.7, 6.2, 7.2, 8.0], "spread": [1.7, 1.4, 1.2, 1.1]}, "log10_chance_that_a_colliding_molecule_reacts_before_it_leaves": {"r²SCAN+rVV10": [0.0, 0.0, 0.0, 0.0], "rev-vdW-DF2": [0.0, 0.0, 0.0, 0.0], "optB88-vdW": [0.0, 0.0, 0.0, 0.0], "spread": [0.0, 0.0, 0.0, 0.0]}, "log10_rate_per_site_per_second_if_it_were_the_only_reaction": {"r²SCAN+rVV10": [4.3, 4.2, 4.2, 4.1], "rev-vdW-DF2": [4.3, 4.2, 4.2, 4.1], "optB88-vdW": [4.3, 4.2, 4.2, 4.1], "spread": [0.0, 0.0, 0.0, 0.0]}}]}, "run_times": ["placing of the adsorbate's starts, by geometry alone: 9 s on 4 vCPUs (Intel Xeon).", "relaxations with a learned potential, and not DFT, 2 runs (128 atoms): 2 to 55 s each on one shared H100.", "anneals by molecular dynamics, and relaxations with a learned potential, and not DFT, 3 runs (128 atoms): 29 to 66 s each on one shared H100.", "search for poses with the learned potential PET-MAD-S 1.6.0 and D3 (128 atoms): 1,753 s on 16 vCPUs (AMD EPYC).", "r²SCAN+rVV10 relaxation, with the learned potential PET-MAD choosing the steps, 9 runs (88 to 128 atoms): 127 to 605 s each on 32 vCPUs (AMD EPYC, Intel Xeon).", "r²SCAN+rVV10 single point, with a search for lower electronic states, 10 runs (88 to 128 atoms): 608 to 1,890 s each on 32 vCPUs (AMD EPYC, Intel Xeon).", "r²SCAN+rVV10 relaxation of a molecule in the DFT code, with the learned potential PET-MAD choosing the steps (40 atoms): 83 s on 16 vCPUs (AMD EPYC).", "r²SCAN+rVV10 single point of a molecule in the DFT code, with a search for lower electronic states (40 atoms): 36 s on 16 vCPUs (AMD EPYC).", "search for the step's paths with the learned potential PET-MAD and D3(BJ), 2 runs (128 atoms): 2,436 to 6,421 s each on 16 vCPUs (AMD EPYC, Intel Xeon).", "r²SCAN+rVV10 search for saddles and their ends in the DFT code, with the learned potential PET-MAD choosing the steps, 2 runs (128 atoms): 5,336 to 10,867 s each on 32 vCPUs (AMD EPYC, Intel Xeon).", "rev-vdW-DF2 single point of a molecule in the DFT code, with a search for lower electronic states (40 atoms): 41 s on 16 vCPUs (AMD EPYC).", "optB88-vdW single point of a molecule in the DFT code, with a search for lower electronic states (40 atoms): 54 s on 16 vCPUs (Intel Xeon).", "RPBE single point of a molecule in the DFT code, with a search for lower electronic states (40 atoms): 68 s on 16 vCPUs (Intel Xeon).", "rev-vdW-DF2 single point, with a search for lower electronic states, 3 runs (88 to 128 atoms): 336 to 434 s each on 32 vCPUs (AMD EPYC).", "optB88-vdW single point, with a search for lower electronic states, 3 runs (88 to 128 atoms): 347 to 361 s each on 32 vCPUs (AMD EPYC).", "RPBE single point, with a search for lower electronic states, 3 runs (88 to 128 atoms): 358 to 652 s each on 32 vCPUs (AMD EPYC, Intel Xeon).", "rev-vdW-DF2 single points on 3 structures in the DFT code, with a search for lower electronic states, 2 runs (128 atoms): 954 to 1,253 s each on 32 vCPUs (AMD EPYC).", "optB88-vdW single points on 3 structures in the DFT code, with a search for lower electronic states, 2 runs (128 atoms): 1,042 to 2,922 s each on 32 vCPUs (AMD EPYC, Intel Xeon).", "RPBE single points on 3 structures in the DFT code, with a search for lower electronic states, 2 runs (128 atoms): 999 to 2,680 s each on 32 vCPUs (AMD EPYC, Intel Xeon).", "r²SCAN+rVV10 force constants by finite differences in the DFT code, 9 runs (128 atoms): 2,982 to 15,106 s each on 32 vCPUs (AMD EPYC, Intel Xeon).", "r²SCAN+rVV10 force constants by finite differences in the DFT code (40 atoms): 2,478 s on 16 vCPUs (AMD EPYC)."]}